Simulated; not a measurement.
{"property": "XPS core-level shifts at a defect", "host": "α-Al₂O₃", "formula": "Al2O3", "space_group": "R-3c", "defect": "Ge on a site of Al next to Y on a site of Al", "symbol": "Ge_Al–Y_Al(+1)", "charge": 1, "series": ["Core-level shifts of Ge in α-Al₂O₃", "Core-level shifts of Y in α-Al₂O₃", "Core-level shifts of the host's atoms around a guest on a site of Al next to Y on a site of Al in α-Al₂O₃"], "method": "Every value is calculated by DFT, and not measured, in the plane-wave PAW program VASP 6.6.1. The cell has 190 sites, on a lattice from r²SCAN in our DFT code, with one mean-value k-point, a cutoff of 410 eV, a finer grid for the density than usual and the PAW files Al_GW, Ge_d_GW, O and Y_sv. The start is the lowest state of this charge in an earlier search of many sites, shapes and spins, in r²SCAN and HSE06. Its relaxation is in the meta-GGA r²SCAN, as a closed shell. That state's bonds, charges and core levels are used to choose at most three atoms, within 5.5 Å of the defect. On that structure, r²SCAN, the screened hybrid HSE06 and the GGA PBEsol give each one's binding energy as the difference of two total energies (ΔSCF), without and with a whole core hole. Its electron leaves the cell, the valence electrons relax, and the atoms and the other core electrons are held. The hole has no spin, and there is no spin–orbit coupling. Such an energy holds a constant of the PAW file, so only its shift is given, from a reference in the same supercell. Our own code aligns each cell with the perfect one by its far atoms' core levels, and takes out the potential of a charged defect's images, as Kumagai and Oba's point charges (Phys. Rev. B 89, 195205) in the crystal's calculated static permittivity. Bader charges are from critic2, with the smooth valence density summed in the whole density's basins, so they can differ from all-electron ones. The warm-ups start from neutral atoms' density, which in a charged cell draws a harmless warning from VASP's mixer (BRMIX).", "definitions": "A positive shift is to a higher binding energy. It's that between two peaks of one sample, with one Fermi level, in the limit of few defects. A defect that moves the Fermi level also moves all the peaks together, which isn't counted. A charged defect's own potential is counted, with no screening by free carriers or by a nearby defect of the other sign. The initial-state part is from the Kohn–Sham core level in the ground state, and the screening part is the rest, which is negative where the electrons screen the hole better than at the reference. The final state is the one that an SCF with a closed shell reached, and there are no satellites, widths or intensities. Few atoms lie beside a dilute defect, so a shift doesn't show that its peak could be seen. A small v is a vacancy.", "lab_check": "This method missed its lab check, whose mark was a mean miss of 25%. On 36 shifts of a host's atom with one or two known bonds changed, r²SCAN's mean miss was 0.63 eV, or 56% of the measured shifts' mean size (59% in HSE06 and 52% in PBEsol). Of the 34 that were measured at 0.3 eV or more, it gave 33 the right sign and 1 almost no shift, but it gave the smaller shift of Si–H in silicon the wrong sign. All are lines of O, C, Si, Ge or As, so no metal's line was checked, and none was measured at a lone defect in a bulk crystal. They are of the same bond at a surface, at an interface or in a film, where its strain, screening and charge differ. Our shift was too large in 13 of the 14 where our defect was charged (mostly O–H), and too small in 15 of the 22 where it was neutral. On 6 shifts between two forms of a guest, mostly in heavily doped or implanted samples, r²SCAN's mean miss was 2.55 eV (89%), with every sign right. Most of that miss is from two shifts in SiO₂ between forms of opposite charge, which it made about 2.5 times too large.", "known_error": "In our tests in r²SCAN, a cell about twice as large moved 35 shifts at 16 charged defects by a mean 0.02 eV (1.5% of their mean size) and at most 0.08, and 12 shifts at 6 neutral ones by a mean 0.04 eV (6%) and at most 0.15, at a deep defect in silicon. A cutoff of 600 eV with harder PAW files for the light elements moved 20 shifts by a mean 0.01 eV (0.7%). Like atoms' core levels in the perfect cells differ by up to 0.04 eV, and mostly by under 0.01, so a shift of under 0.1 eV means little. Searching 61 defects again, with three times the random moves, found a lower state at 7 of their 183 stable charges (4%).", "lines": [{"line": "Ge 2p", "atom": "Ge1", "which": "the defect's own Ge", "neighbours_in_r²SCAN": "6 O at 1.87 to 1.94 Å", "Bader_charge_in_r²SCAN_e": 2.52, "against": "the line of Ge_Al(+1) in the same crystal", "shift_eV": {"r²SCAN": -0.19, "HSE06": -0.18, "PBEsol": -0.18}, "agreement_between_methods": "The three methods agree on the sign. They span 0.01 eV, or 5% of their mean size.", "parts_in_r²SCAN_eV": {"initial_state": -0.17, "screening": -0.02}, "alignment_and_images_included_in_r²SCAN_eV": 0.01, "reference_sites_in_r²SCAN": [{"neighbours": "6 O at 1.85 to 1.96 Å", "Bader_charge_e": 2.52}]}, {"line": "Y 3d", "atom": "Y2", "which": "the defect's own Y", "neighbours_in_r²SCAN": "9 O at 2.05 to 2.99 Å", "Bader_charge_in_r²SCAN_e": 2.18, "against": "the line of Y_Al(0) in the same crystal", "shift_eV": {"r²SCAN": 0.54, "HSE06": 0.55, "PBEsol": 0.52}, "agreement_between_methods": "The three methods agree on the sign. They span 0.03 eV, or 6% of their mean size.", "parts_in_r²SCAN_eV": {"initial_state": 0.58, "screening": -0.04}, "alignment_and_images_included_in_r²SCAN_eV": 0.32, "reference_sites_in_r²SCAN": [{"neighbours": "6 O at 2.06 to 2.29 Å", "Bader_charge_e": 2.18}]}, {"line": "O 1s", "atom": "O6", "which": "the O whose bonds the defect changes most, or one of several such, which is on or near a site of its own, 1.9 Å from the nearest part of the defect", "neighbours_in_r²SCAN": "2 Al at 1.86 to 1.91 Å, 1 Ge at 1.94 Å and 1 Y at 2.35 Å", "Bader_charge_in_r²SCAN_e": -1.52, "against": "the line of O in the perfect crystal", "shift_eV": {"r²SCAN": 0.37, "HSE06": 0.4, "PBEsol": 0.36}, "agreement_between_methods": "The three methods agree on the sign. They span 0.04 eV, or 11% of their mean size.", "parts_in_r²SCAN_eV": {"initial_state": 0.74, "screening": -0.37}, "alignment_and_images_included_in_r²SCAN_eV": 0.35, "reference_sites_in_r²SCAN": [{"neighbours": "4 Al at 1.86 to 1.97 Å", "Bader_charge_e": -1.68}]}], "structure_in_r²SCAN": {"shape": "One Ge lies on a 6-fold site of Al, with 6 O at 1.87 to 1.94 Å. One Y lies 0.42 Å from a 6-fold site of Al, with 9 O at 2.05 to 2.99 Å. Those two atoms are 3.00 Å apart.", "largest_force_eV_per_Å": 0.02, "triplet_above_the_closed_shell_at_this_structure_and_k_point_eV": 6.65, "nearest_and_most_shifted_atoms": {"columns": "atom, x, y and z (Å from the defect's middle), Bader charge (e), and initial-state shift (eV; Al 2p, Ge 2p, O 1s and Y 3d) from its own site in the perfect crystal, or for one of the defect's own atoms from its reference", "rows": ["Ge1 0.000 0.000 -1.502 +2.52 -0.17", "Y2 0.000 0.000 1.503 +2.18 +0.58", "O3 -0.909 1.372 -2.396 -1.54 +1.02", "O4 1.643 0.101 -2.396 -1.54 +1.02", "O5 -0.734 -1.474 -2.395 -1.54 +1.02", "O6 -1.517 -0.021 -0.291 -1.52 +0.74", "O7 0.741 1.325 -0.290 -1.53 +0.74", "O8 0.777 -1.304 -0.291 -1.53 +0.74", "O9 1.998 -0.110 1.953 -1.60 +0.07", "O10 -1.094 -1.676 1.953 -1.60 +0.07", "O11 -0.904 1.785 1.954 -1.60 +0.07", "Al12 2.423 1.400 -1.086 +2.52 +0.38", "Al13 -2.424 1.398 -1.086 +2.52 +0.38", "Al14 0.001 -2.799 -1.086 +2.52 +0.38", "Al15 -0.027 2.832 0.589 +2.52 +0.40", "Al16 -2.439 -1.440 0.588 +2.52 +0.40", "O17 0.721 -1.451 4.010 -1.68 +0.50", "O18 0.897 1.350 4.011 -1.68 +0.50"]}, "references": {"Ge_Al(+1)": "One Ge lies on a 6-fold site of Al, with 6 O at 1.85 to 1.96 Å.", "Y_Al(0)": "One Y lies 0.32 Å from a 6-fold site of Al, with 6 O at 2.06 to 2.29 Å."}, "primitive_cell_Å": ["-4.7596 0.0000 0.0000", "2.3798 -4.1219 0.0000", "-2.3798 1.3740 4.3321"], "supercell_matrix": [[-2, -3, -1], [0, 2, -1], [3, 0, -1]], "nearest_image_Å": 12.7}, "run_times": ["r²SCAN relaxation in VASP, with core levels and a triplet's single point, 3 runs (190 atoms): 565 to 1,028 s each on 16 vCPUs (AMD EPYC, Intel Xeon).", "r²SCAN relaxation of the perfect cell in VASP, with core levels (190 atoms): 185 s on 16 vCPUs (Intel Xeon).", "r²SCAN single point in VASP, and its Bader charges in critic2, 4 runs (190 atoms): 328 to 443 s each on 16 vCPUs (AMD EPYC, Intel Xeon).", "r²SCAN single points without a core hole and with each, in VASP, from a semilocal warm-up, 4 runs (190 atoms): 386 to 1,044 s each on 16 vCPUs (AMD EPYC).", "HSE06 single point without a core hole, in VASP, from a semilocal warm-up, 4 runs (190 atoms): 898 to 1,355 s each on 16 vCPUs (AMD EPYC, Intel Xeon).", "HSE06 single point with a core hole, in VASP, from a semilocal warm-up, 6 runs (190 atoms): 976 to 1,291 s each on 16 vCPUs (AMD EPYC, Intel Xeon).", "PBEsol single points without a core hole and with each, in VASP, from a semilocal warm-up, 4 runs (190 atoms): 163 to 424 s each on 16 vCPUs (AMD EPYC).", "PBEsol single point without a core hole, in VASP, from a semilocal warm-up (190 atoms): 137 s on 16 vCPUs (AMD EPYC)."]}